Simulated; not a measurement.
{"formula": "BaLaGaSe4", "space_group": "P2_1/m", "property": "band gap", "method": {"name": "HSE06, without phonons or spin–orbit coupling, but for the values that name the coupling", "program": "dft", "known_error": "In our tests on 150 semiconductors to which it gave 1 to 4 eV, HSE06 missed the measured gap by 0.3 eV on average, and was up to about 1 eV too narrow in ionic ones."}, "notes": ["HSE06's band edges were sought on its k-mesh, at points where the ground state's bands lie at or near their edges, and where its own levels pointed to a narrower gap. So a place that symmetry doesn't fix is usually taken from those bands, and is only rough.", "Coordinates of k are in the reciprocal axes of the conventional cell."], "values": {"band_gap_eV": 1.93, "gap_type": "indirect", "valence_top_at": "Γ", "conduction_bottom_at": "zone-boundary point k = (0.5, 0, 0)", "least_direct_gap_eV": 2.24, "least_direct_gap_at": "near k = (0.42, 0, −0.01)", "band_gap_with_spin_orbit_eV": 1.89}, "structure": {"cell": {"a": 6.893, "b": 6.963, "c": 8.813, "beta": 108.02}, "sites": [["Ba", "2e", 0.2458, 0.25, 0.437], ["La", "2e", 0.2677, 0.25, 0.9431], ["Ga", "2e", 0.7225, 0.25, 0.8134], ["Se", "2e", 0.915, 0.25, 0.631], ["Se", "2e", 0.9238, 0.25, 0.0869], ["Se", "4f", 0.4877, 0.5116, 0.7649]], "relaxed_in": "r²SCAN+rVV10", "starting_structure": "a calculated one from the Alexandria database"}, "ground_state": {"method": "r²SCAN+rVV10", "program": "dft", "energy_above_hull_meV_per_atom": 15, "band_gap_eV": 1.56, "magnetic_order": "none"}, "notes_on_the_results": {"notes": ["The gap with spin–orbit coupling is HSE06's, less the 0.04 eV that the coupling takes from the gap in r²SCAN on this structure."]}, "run_times": {"this_property": ["HSE06 single point with band energies (14 atoms, 24 k-points, bands at 3 k-points): 45 s on 16 vCPUs (AMD EPYC).", "r²SCAN single point, 2 runs (14 atoms): 15 s (24 k-points) and 28 s (96 k-points) on 4 vCPUs (AMD EPYC).", "r²SCAN single point with band energies (14 atoms, 24 k-points, bands at 76 k-points): 17 s on 16 vCPUs (AMD EPYC).", "r²SCAN single point with band energies, 2 runs (14 atoms, 24 k-points, bands at 22 k-points): 17 to 21 s each on 4 vCPUs (AMD EPYC).", "r²SCAN+SOC single point with band energies (14 atoms, 24 k-points, with a search for the band edges over many further k-points): 24 s on 16 vCPUs (AMD EPYC).", "Together these used 28 vCPU-minutes.", "Of these, the runs added for a study of the band edges with spin–orbit coupling (methods run: r²SCAN, r²SCAN+SOC) used 16 vCPU-minutes.", "A calculation may also rest on runs that weren't added for it."]}}